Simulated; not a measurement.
{"material": "amorphous SiO₂/largely crystalline HfO₂ with an oxide layer of 75% Sr and 25% Ga", "family": "dipole layers between amorphous silica and largely crystalline hafnia", "design": {"dopant": "Sr", "codopant": "Ga", "share": 25}, "added_cations_1e14_per_cm2": {"Ga": 1.81, "Sr": 5.44}, "method": "Learned potentials made this structure. NEP89 quenched the two films, and PET-MAD relaxed them, and then, with every mass set to 25 u, melted the middle of the stack at 5000 K, held it at 3200 K for 4.5 ps, cooled it to 1400 K in 9 ps and then to 100 K, and relaxed it. r²SCAN at 500 eV (PAW, Γ point, dipole correction) then relaxed it for up to 12 steps, towards 0.12 eV/Å. Atoms tagged 0 stayed where the potentials put them, and those tagged 2 moved as one body. The undoped stacks' and crystalline oxides' values were calculated beforehand in the DFT code, with the same PAW files. A threshold shift is the vacuum step of a blank, which is the same stack with a layer of HfO₂, less this stack's.", "check_against_measurements": "This method missed its check: for six elements, differences between mean shifts were 0.32 V off, where 0.25 was allowed and predicting no change gives 0.44. That supports a large change's direction, and not its size. The other quantities are unchecked. No measured shift was compared for Ga. Measured with Sr alone, in other stacks: the most negative of five caps of unknown dose (Kirsch et al., Applied Physics Letters, 2008), whose shifts were 0.25 to 0.6 V in size (Sivasubramani et al., VLSI Symposium 2007).", "limits": "There is no silicon channel, gate metal or fixed charge, and the layer was put at the interface by hand. The potentials have no explicit long-range electrostatics. PET-MAD's energies favour large dipoles more than r²SCAN's do, so it probably exaggerates differences between layers. The slab's free faces can set its gap. The melt's height is fixed by an assumed volume for each oxide, which the added thickness mostly repeats.", "note": "This is one small glass. Its step scatters from glass to glass by 0.6 to 1.2 V, depending on the layer, so only the mean of many is a prediction. A state's shares are as the DFT code divides it among the atoms, and another division would give other shares.", "zero_of_the_shifts": "The blank only adds HfO₂ to HfO₂, which should shift nothing, yet its vacuum step lies 0.26 ± 0.05 V from that of the stack with no layer, for an unknown cause. So the zero of these shifts is unsure by about that much, and those from the blank were mostly more negative than the measured ones.", "threshold_shift_of_all_cells_V": {"mean": -0.777, "standard_error": 0.074, "cells": 128, "mean_from_the_stack_with_no_layer": -0.512}, "r2SCAN": {"vacuum_step_hafnia_less_silica_eV": -0.374, "slab_gap_eV": 4.279, "highest_filled_state_shares": {"O": 0.95, "Si": 0.0, "Hf": 0.05, "Sr": 0.0, "Ga": 0.0}, "lowest_empty_state_shares": {"O": 0.53, "Si": 0.05, "Hf": 0.21, "Sr": 0.18, "Ga": 0.02}, "threshold_shift_V": -1.303, "largest_force_left_eV_per_angstrom": 0.13, "dopants": {"Ga": {"effective_coordination_number": 3.93, "oxygen_bond_angstrom": 1.829, "share_of_its_oxygens_on_Si": 0.12, "share_of_its_oxygens_on_Hf": 0.75}, "Sr": {"effective_coordination_number": 5.29, "oxygen_bond_angstrom": 2.575, "share_of_its_oxygens_on_Si": 0.54, "share_of_its_oxygens_on_Hf": 0.46}}, "Si_O_Si_bridges": 45, "oxygens_on_one_Si": 7, "O_O_bonds": 0}, "structure_from_the_learned_potentials": {"cell_angstrom": [10.5, 10.5, 29.0], "elements": "O O O O Si O O Si Si Si O O Si O O O O Si Si O O O O O Si Si O Si O O O O O Si Si Si O Si Si Si Si O O O O O O Si O O O O O O O O O O Si Si Si O O Si O O Si O O O Si O O O Hf O O Hf O O O Hf O O Hf O Hf Hf O O O O Hf Hf Hf O O O Hf Hf O O O O O O O Hf Hf Hf Hf O O Hf Hf O O O O Hf O O Hf Hf O Hf O Hf O O O Hf O O O O O O Hf O O O O O O O O Sr Ga O Sr Ga O O Sr O O Sr Sr O Sr", "tags": "01001011111001110110111010011010100000000111001001101010000100000110111021211212122221222112111221122222221111111222111112112112121212122222121111111111111111111", "positions_angstrom": [[6.782, 2.084, 7.557], [9.564, 8.045, 10.846], [2.41, 1.189, 8.354], [6.141, 0.869, 5.317], [1.74, 5.79, 11.96], [6.708, 7.78, 6.586], [5.005, 7.832, 12.088], [10.375, 1.898, 11.112], [10.298, 4.845, 9.789], [5.439, 9.069, 13.153], [1.186, 4.676, 13.058], [4.824, 8.987, 5.438], [7.979, 6.825, 7.004], [5.409, 2.59, 11.865], [4.813, 6.241, 9.755], [8.916, 5.59, 10.25], [10.348, 5.186, 8.239], [2.43, 0.497, 9.824], [8.513, 7.177, 9.958], [9.706, 1.882, 7.96], [1.353, 1.218, 10.829], [6.554, 8.441, 14.088], [10.13, 3.338, 10.343], [5.014, 4.557, 7.754], [5.241, 1.102, 11.25], [10.426, 5.354, 6.624], [1.465, 5.712, 6.172], [2.317, 4.005, 14.052], [2.105, 9.443, 9.431], [2.702, 5.34, 8.45], [1.083, 5.435, 10.533], [10.083, 3.88, 6.067], [3.708, 3.541, 13.247], [9.359, 0.531, 8.794], [7.016, 2.098, 5.944], [4.957, 0.007, 6.045], [5.346, 5.989, 5.496], [6.513, 0.741, 8.414], [1.21, 9.049, 8.078], [5.143, 7.518, 6.105], [9.977, 2.309, 6.413], [7.024, 7.246, 10.592], [10.18, 9.082, 13.379], [10.133, 2.065, 12.658], [9.336, 6.486, 6.128], [7.905, 10.429, 8.433], [3.759, 0.647, 10.727], [2.366, 6.455, 7.322], [0.948, 1.643, 6.078], [5.675, 10.461, 12.341], [6.161, 1.054, 9.933], [7.331, 5.355, 7.193], [1.216, 7.273, 12.323], [8.602, 1.874, 5.604], [3.998, 3.818, 10.256], [1.222, 7.476, 7.868], [6.362, 3.542, 5.544], [3.753, 7.246, 6.968], [2.174, 0.802, 6.758], [5.604, 6.651, 11.109], [5.979, 4.816, 6.474], [10.334, 9.829, 8.353], [5.356, 10.391, 7.643], [4.13, 4.898, 9.07], [1.809, 9.721, 6.73], [3.341, 5.608, 12.008], [4.478, 4.045, 11.848], [3.577, 0.885, 5.938], [9.357, 0.884, 10.355], [5.755, 5.201, 11.986], [10.121, 7.782, 12.425], [8.545, 7.534, 8.323], [7.594, 5.588, 21.856], [0.654, 4.46, 17.932], [2.342, 6.707, 22.153], [2.362, 6.96, 20.003], [7.678, 1.711, 18.051], [9.344, 1.456, 22.154], [5.585, 0.718, 16.132], [7.592, 8.114, 21.664], [7.544, 6.933, 18.094], [4.092, 4.124, 23.253], [4.084, 2.867, 21.67], [5.842, 8.08, 23.616], [2.342, 1.458, 22.154], [8.109, 3.568, 14.797], [5.844, 6.706, 22.148], [4.091, 9.373, 23.251], [2.345, 5.273, 23.683], [2.482, 0.28, 16.058], [0.645, 6.957, 18.076], [0.589, 8.114, 21.667], [7.563, 8.338, 19.535], [2.225, 0.43, 18.096], [4.065, 3.041, 19.558], [5.845, 5.272, 23.676], [0.59, 2.864, 21.672], [5.831, 9.49, 19.658], [5.935, 0.454, 18.159], [5.843, 1.456, 22.153], [9.343, 2.828, 23.624], [2.34, 8.08, 23.622], [5.842, 0.02, 23.679], [2.343, 0.022, 23.68], [4.092, 0.341, 21.861], [7.592, 2.864, 21.669], [9.34, 4.225, 19.712], [9.383, 5.752, 18.295], [7.576, 3.099, 19.532], [0.596, 3.09, 19.542], [4.122, 8.336, 19.454], [4.045, 6.888, 18.001], [9.32, 9.486, 19.905], [0.592, 9.369, 23.251], [7.593, 9.368, 23.25], [9.343, 0.019, 23.681], [5.893, 5.429, 16.113], [0.437, 9.745, 17.951], [5.791, 6.966, 19.971], [9.311, 0.399, 18.49], [9.174, 5.774, 16.242], [7.593, 0.339, 21.862], [2.338, 5.659, 18.408], [5.786, 5.678, 18.254], [9.342, 8.077, 23.619], [0.597, 8.361, 19.53], [5.83, 4.231, 19.704], [7.594, 4.122, 23.249], [5.854, 1.711, 19.939], [9.341, 5.271, 23.678], [0.462, 1.763, 17.926], [0.593, 4.121, 23.256], [2.252, 1.703, 19.927], [5.841, 2.832, 23.621], [2.387, 9.473, 19.552], [0.593, 0.338, 21.861], [0.594, 5.586, 21.862], [2.341, 2.831, 23.626], [9.344, 6.705, 22.149], [4.084, 8.116, 21.667], [9.368, 1.716, 20.04], [4.091, 5.59, 21.862], [7.598, 4.399, 17.886], [9.356, 6.991, 19.978], [4.099, 9.226, 14.165], [4.001, 4.379, 17.953], [7.702, 9.705, 17.907], [10.323, 3.337, 15.898], [4.176, 10.093, 15.833], [2.817, 5.005, 15.212], [4.485, 6.545, 14.431], [7.606, 4.78, 15.981], [2.326, 4.251, 19.853], [9.211, 6.625, 13.094], [8.637, 7.987, 15.082], [1.78, 2.646, 14.709], [4.028, 1.674, 18.07], [1.336, 0.389, 13.661], [4.389, 2.949, 15.929], [4.22, 9.568, 17.694], [8.588, 4.286, 12.611]]}, "structure_after_r2SCAN": {"cell_angstrom": [10.5, 10.5, 29.0], "elements": "O O O O Si O O Si Si Si O O Si O O O O Si Si O O O O O Si Si O Si O O O O O Si Si Si O Si Si Si Si O O O O O O Si O O O O O O O O O O Si Si Si O O Si O O Si O O O Si O O O Hf O O Hf O O O Hf O O Hf O Hf Hf O O O O Hf Hf Hf O O O Hf Hf O O O O O O O Hf Hf Hf Hf O O Hf Hf O O O O Hf O O Hf Hf O Hf O Hf O O O Hf O O O O O O Hf O O O O O O O O Sr Ga O Sr Ga O O Sr O O Sr Sr O Sr", "tags": "01001011111001110110111010011010100000000111001001101010000100000110111021211212122221222112111221122222221111111222111112112112121212122222121111111111111111111", "positions_angstrom": [[6.782, 2.084, 7.557], [9.606, 8.003, 10.786], [2.41, 1.189, 8.354], [6.141, 0.869, 5.317], [1.696, 5.78, 11.945], [6.708, 7.78, 6.586], [4.868, 7.966, 11.65], [10.344, 1.894, 11.128], [10.259, 4.838, 9.781], [5.255, 9.02, 12.854], [1.263, 4.614, 13.008], [4.824, 8.987, 5.438], [7.979, 6.825, 7.004], [5.229, 2.621, 11.979], [4.855, 6.256, 9.606], [8.843, 5.556, 10.159], [10.348, 5.186, 8.239], [2.41, 0.495, 9.813], [8.523, 7.169, 9.929], [9.706, 1.882, 7.96], [1.31, 1.207, 10.8], [6.21, 8.249, 13.864], [10.094, 3.342, 10.378], [5.014, 4.557, 7.754], [5.192, 1.166, 11.233], [10.426, 5.354, 6.624], [1.465, 5.712, 6.172], [2.299, 3.996, 14.135], [2.102, 9.438, 9.432], [2.702, 5.34, 8.45], [1.01, 5.475, 10.522], [10.083, 3.88, 6.067], [3.833, 3.951, 13.437], [9.359, 0.531, 8.794], [7.016, 2.098, 5.944], [4.957, 0.007, 6.045], [5.346, 5.989, 5.496], [6.513, 0.741, 8.414], [1.21, 9.049, 8.078], [5.143, 7.518, 6.105], [9.977, 2.309, 6.413], [7.046, 7.291, 10.543], [9.961, 8.966, 13.352], [10.099, 1.994, 12.678], [9.336, 6.486, 6.128], [7.905, 10.429, 8.433], [3.727, 0.679, 10.706], [2.366, 6.455, 7.322], [0.948, 1.643, 6.078], [5.676, 10.485, 12.247], [6.121, 1.184, 9.908], [7.331, 5.355, 7.193], [1.135, 7.233, 12.383], [8.602, 1.874, 5.604], [3.999, 3.832, 10.261], [1.222, 7.476, 7.868], [6.362, 3.542, 5.544], [3.753, 7.246, 6.968], [2.174, 0.802, 6.758], [5.598, 6.714, 10.951], [5.979, 4.816, 6.474], [10.334, 9.829, 8.353], [5.356, 10.391, 7.643], [4.13, 4.898, 9.07], [1.809, 9.721, 6.73], [3.302, 5.655, 11.846], [4.398, 4.209, 11.863], [3.577, 0.885, 5.938], [9.325, 0.896, 10.352], [5.742, 5.279, 11.85], [10.009, 7.68, 12.395], [8.545, 7.534, 8.323], [7.512, 5.142, 21.151], [0.491, 3.977, 17.203], [2.26, 6.261, 21.448], [2.301, 6.51, 19.242], [7.59, 1.264, 17.358], [9.262, 1.009, 21.449], [5.583, 0.297, 15.496], [7.51, 7.668, 20.959], [7.529, 6.519, 17.38], [4.01, 3.677, 22.548], [4.002, 2.42, 20.965], [5.761, 7.633, 22.911], [2.26, 1.012, 21.449], [7.574, 3.169, 14.277], [5.762, 6.259, 21.443], [4.01, 8.926, 22.546], [2.263, 4.827, 22.978], [2.269, -0.07, 15.53], [0.558, 6.502, 17.365], [0.507, 7.667, 20.962], [7.506, 7.892, 18.846], [2.098, 0.034, 17.531], [4.01, 2.617, 18.833], [5.764, 4.825, 22.971], [0.509, 2.418, 20.966], [5.761, 9.025, 18.968], [5.858, 0.004, 17.545], [5.762, 1.01, 21.448], [9.261, 2.382, 22.919], [2.258, 7.634, 22.917], [5.761, -0.426, 22.974], [2.262, -0.424, 22.975], [4.01, -0.105, 21.155], [7.51, 2.417, 20.963], [9.248, 3.792, 19.043], [9.358, 5.293, 17.625], [7.5, 2.651, 18.861], [0.505, 2.668, 18.834], [4.008, 7.87, 18.765], [3.997, 6.474, 17.251], [9.228, 9.038, 19.236], [0.51, 8.923, 22.546], [7.511, 8.922, 22.544], [9.262, -0.428, 22.976], [5.871, 5.263, 15.508], [0.36, 9.284, 17.316], [5.72, 6.524, 19.275], [9.232, -0.058, 17.83], [9.161, 5.313, 15.551], [7.512, -0.107, 21.157], [2.259, 5.172, 17.48], [5.712, 5.233, 17.648], [9.26, 7.631, 22.914], [0.543, 7.882, 18.844], [5.772, 3.783, 19.103], [7.512, 3.676, 22.544], [5.803, 1.257, 19.259], [9.26, 4.825, 22.973], [0.338, 1.303, 17.266], [0.511, 3.674, 22.55], [2.154, 1.281, 19.25], [5.76, 2.385, 22.916], [2.313, 9.04, 18.918], [0.511, -0.109, 21.156], [0.513, 5.14, 21.157], [2.26, 2.384, 22.921], [9.263, 6.259, 21.444], [4.002, 7.67, 20.961], [9.269, 1.279, 19.352], [4.01, 5.144, 21.156], [7.464, 3.961, 17.219], [9.293, 6.54, 19.287], [3.8, 9.189, 13.636], [4.098, 3.917, 17.22], [7.65, 9.238, 17.184], [10.06, 2.749, 15.146], [4.0, 9.94, 15.328], [2.413, 5.083, 15.336], [4.216, 6.647, 14.602], [7.534, 4.556, 15.397], [2.267, 3.791, 18.984], [9.047, 6.494, 12.891], [8.298, 7.802, 14.969], [1.89, 2.522, 14.512], [3.989, 1.184, 17.424], [1.351, 0.016, 13.348], [5.232, 2.616, 15.075], [4.133, 9.112, 17.019], [8.177, 4.289, 12.266]]}, "run_times": ["melt and quench of 2 cells with the learned potential PET-MAD, 64 runs (161 atoms): 2,079 to 7,228 s each on 4 vCPUs (AMD EPYC, Intel Xeon).", "r²SCAN relaxation, 128 runs (161 atoms): 100 to 903 s each on 16 vCPUs (AMD EPYC, Intel Xeon).", "HSE06 single point, 4 runs (161 atoms): 386 to 603 s each on 16 vCPUs (AMD EPYC)."]}